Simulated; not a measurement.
{"formula": "Ba2MgBiSb", "space_group": "Cmc2_1", "property": "point defect", "of": {"defect": "La on Ba's site", "site": ["Ba", "4a", 0, 0.033, 0]}, "method": {"name": "r²SCAN+rVV10 supercell at one k-point, searched from several starting structures in PBEsol, corrected for its size, and set against HSE06's band edges", "program": "VASP 6.6.1, with our DFT code for the band edges and the permittivity, and pydefect 0.10.1 for the correction"}, "notes": ["Charges from +1 to −1 were calculated, in a supercell of 50 atoms whose images lie 12.8 Å apart. There, at one mean-value k-point, away from Γ, VASP relaxed eleven defect structures with PBEsol, and then, with r²SCAN+rVV10, the best at each charge that the defect held. A relaxation stops, often at its first step in the second functional, once it is predicted to gain under 4 meV more in the first or 8 meV in the second, and that gain is counted. One that runs out of steps may have up to 50 meV left. The size correction (after Kumagai and Oba) uses a static permittivity of 15.3 to 15.9 by axis. Of two sites it is on the one that is lowest at a charge of +1, by 0.49 eV in PBEsol. Its other charges were started only there, and on another site its levels may differ.", "Only the nearest neighbours are listed, so longer bonds may be left out.", "The remaining notes are on the crystal's structure and ground state.", "The ground state's two gaps alone don't show whether spin–orbit coupling has inverted the bands.", "Without spin–orbit coupling, the gap in r²SCAN+rVV10 of a compound of Pb, Bi or Po can be far wider than the real one, as it is in PbTe and Bi₂Te₃.", "With spin–orbit coupling a gap in r²SCAN+rVV10 is usually too narrow, unless the bands are inverted, so it needn't be nearer the real one than the gap without."], "caution": "Some of these results are doubtful; see the notes after them.", "values": {"host_band_gap_eV": 1.19, "stable_charges": [1, 0], "further_charges_may_be_stable": true, "transition_levels": [{"charges": "+1/0", "above_valence_band_eV": 1.18, "below_conduction_band_eV": 0.02, "kind": "shallow donor"}], "formation_energy_with_fermi_level_at_valence_band_top_eV": {"+1": -0.67, "0": 0.5}, "formation_energy_with_fermi_level_in_mid_gap_eV": -0.08, "growth_for_these_energies": {"favours_the_defect": "most", "chemical_potentials_from_elements_at_0_K_eV": {"La": -1.08, "Ba": -0.95}, "in_equilibrium_with": ["the phases into which the crystal would decompose, in its place", "elemental Mg", "solid Ba₂MgSb₂ (structure by analogy)", "solid LaSb from the Materials Project"]}}, "structure": {"cell": {"a": 4.957, "b": 18.597, "c": 8.423}, "sites": [["Ba", "4a", 0, 0.033, 0], ["Ba", "4a", 0, 0.2022, 0.3171], ["Mg", "4a", 0, 0.4085, 0.145], ["Bi", "4a", 0, 0.1693, 0.7258], ["Sb", "4a", 0, 0.44, 0.7946]], "relaxed_in": "r²SCAN+rVV10", "starting_structure": "a calculated one from the Open Quantum Materials Database"}, "ground_state": {"method": "r²SCAN+rVV10", "program": "our DFT code", "energy_above_hull_meV_per_atom": 5, "magnetic_order": "none"}, "notes_on_the_results": {"notes": ["Aligned by the mean electrostatic potential, HSE06's valence-band top lies 0.17 eV below r²SCAN+rVV10's, and its conduction-band bottom 0.10 eV above r²SCAN+rVV10's, whose gap is 0.92 eV with the supercell's settings. These values leave out spin–orbit coupling, which narrows the ground state's gap by 0.30 eV. Unless it is said below, a deep level stays put while those edges move, so its depth changes by that edge's shift.", "The level (+1/0) is shallow: no deeper state of its electron was found by a search that began in PBEsol, and a hydrogen-like model with a calculated band mass of 0.35 free-electron masses binds it by roughly 0.019 eV.", "At a charge of +1, it has 1 Bi at 3.26 Å, 4 Sb at 3.29 to 3.42 Å, 4 Mg at 3.53 to 4.04 Å and 1 Ba at 4.18 Å, where Ba had 1 Bi at 3.43 Å, 4 Sb at 3.48 to 3.54 Å, 4 Mg at 3.60 to 4.03 Å and 1 Ba at 4.13 Å.", "These energies put the crystal 5 meV per atom above its competing phases of other formulas, which is within the functional's error, so it is taken as level with them, which narrows the chemical potentials' range or fixes them.", "Where La has a partly filled d or f shell, its levels are less sure, since r²SCAN misplaces such a shell. At a charge of −1 the extra electrons spread widely from each of the search's usual starting structures that settled in PBEsol, whose conduction band lies too low. So four distorted starting structures were relaxed again at a k-point where that band lies 0.16 eV higher. None gave a settled structure with those electrons localised in the gap. A DX centre isn't ruled out.", "With the Fermi level less than 0.67 eV above the valence-band top its energy is below zero, so it would form until it had pushed the Fermi level back.", "Another form of this crystal is 1 meV per atom lower, so this one may be unstable to a distortion that this supercell can't hold."], "on_the_method": {"known_error": "Twenty donors' levels were 0.15 eV from measured ones on average, but the seven deeper than 0.1 eV were 0.4 off and the worst 1.4; formation energies were 0.5 eV off for Schottky and Frenkel pairs, nearly all in halides, and a like calculation of neutral oxygen vacancies was 0.8 eV off."}}, "run_times": {"this_property": ["Our DFT code, r²SCAN single point, 2 runs (10 atoms): 15 s (24 k-points) and 37 s (144 k-points) on 4 vCPUs (AMD EPYC).", "Our DFT code, r²SCAN single point with band energies, 2 runs (10 atoms, 24 k-points): 18 s (bands at 9 k-points) and 37 s (bands at 47 k-points) on 4 vCPUs (AMD EPYC).", "Our DFT code, HSE06 single point with band energies (10 atoms, 48 k-points, bands at 2 k-points): 1.8 min on 32 vCPUs (AMD EPYC).", "Our DFT code, r²SCAN single point with band energies (10 atoms, 48 k-points, bands at 4 k-points): 18 s on 4 vCPUs (AMD EPYC).", "Our DFT code, r²SCAN DFPT Γ-point phonons, permittivity and Born charges with their ground state (10 atoms, 60 k-points, 225-point k-mesh for the density and further k-points of its own for the field's response): 2.5 min on 16 vCPUs (AMD EPYC).", "pydefect, finite-size charge corrections, 10 runs: 2 s each on 4 vCPUs (AMD EPYC), summing to 20 s.", "Its runs, timed or not, include those on the perfect crystal, and any on an element, but not those behind its hull of competing phases."]}}